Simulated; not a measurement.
{"formula": "In4Te3", "space_group": "Pnnm", "property": "relaxed structure and ground state", "method": {"name": "RPBE", "program": "dft", "in_general": "The crystal is relaxed with density functional theory in a plane-wave PAW code, using RPBE, a GGA functional, with spin. DFT starts from a learned potential's guess (PET-MAD or PET-OMat) where that lies near the starting structure, and from the starting structure too where the guess goes far. A few collinear magnetic orders are tried wherever a moment survives, and the relaxation keeps the starting symmetry unless such an order lowers it. All this is at 0 K, for perfectly ordered crystals, without zero-point energy, spin–orbit coupling, a Hubbard U or long-range dispersion forces.", "caveats": ["Spin–orbit coupling, which is left out, may narrow or close this gap. In our tests on 257 tellurides, pooled over methods from PBE and r²SCAN to hybrids and G₀W₀, it took 0.2 eV off the gap in the median, and up to 0.6."]}, "structure": {"cell": {"a": 13.332, "b": 16.898, "c": 4.542}, "sites": [["In", "4g", 0.033, 0.1915, 0], ["In", "4g", 0.1144, 0.4304, 0], ["In", "4g", 0.1475, 0.0469, 0], ["In", "4g", 0.1523, 0.7159, 0], ["Te", "4g", 0.3542, 0.4394, 0], ["Te", "4g", 0.3585, 0.1029, 0], ["Te", "4g", 0.357, 0.7776, 0]], "relaxed_in": "RPBE", "starting_structure": "a measured one from the Crystallography Open Database", "before_relaxation": {"space_group": "Pnnm", "cell": {"a": 12.756, "b": 15.63, "c": 4.441}, "sites": [["In", "4g", 0.0248, 0.1831, 0], ["In", "4g", 0.1019, 0.4276, 0], ["In", "4g", 0.1459, 0.036, 0], ["In", "4g", 0.1551, 0.7154, 0], ["Te", "4g", 0.3519, 0.4223, 0], ["Te", "4g", 0.3605, 0.0965, 0], ["Te", "4g", 0.3626, 0.7739, 0]]}}, "values": {"volume_Å3_per_atom": 36.54, "density_g_per_cm3": 5.47, "formation_energy_eV_per_atom": -0.299, "band_gap_eV": 0.19, "least_direct_gap_eV": 0.19, "magnetic_order": "none"}, "measured": ["Measured at an unlisted temperature: a = 12.756 Å, b = 15.630 Å and c = 4.441 Å (Hogg and Sutherland, Acta Crystallographica B 29, 2483, 1973; COD 2106339). The relaxed volume is 15.6% larger. In the measured cell, the relaxed fractional coordinates put every atom within 0.27 Å of its measured place."], "notes_on_the_results": {"notes": ["Relaxed In₄Te₃: space group Pnnm, 28 atoms in the primitive cell, 36.54 Å³ per atom, 5.47 g/cm³", "Neighbours: In1 has 2 In at 2.88 and 2.92 Å and 2 Te at 3.07 Å [2 more Te at 3.97 Å]. In2 has 5 Te (1 at 3.20, 2 at 3.46 and 2 at 3.71 Å) [2 more Te at 4.14 Å]. In3 has 1 In at 2.88 Å and 3 Te (2 at 2.91 and 1 at 2.97 Å) [InTe₃, with angles of 102 and 103°]. In4 has 3 Te (1 at 2.92 and 2 at 2.97 Å) and 1 In at 2.92 Å [InTe₃, with angles of 100 and 106°]. Te1 has 3 In (2 at 2.91 and 1 at 3.20 Å). Te2 has 5 In (3 at 2.97 and 2 at 3.71 Å). Te3 has 5 In (1 at 2.92, 2 at 3.07 and 2 at 3.46 Å).", "DFT ends in this structure both from the starting structure and from a learned potential's guess.", "Formation energy: −0.299 eV per atom, from tetragonal In (space group I4/mmm) and trigonal Te (space group P3_121).", "Magnetism: no moments survive from a start with parallel spins.", "Band gap (RPBE): 0.19 eV, direct, at Γ. Spin–orbit coupling, which is left out, may narrow or close this gap. In our tests on 257 tellurides, pooled over methods from PBE and r²SCAN to hybrids and G₀W₀, it took 0.2 eV off the gap in the median, and up to 0.6."]}, "run_times": {"this_calculation": ["The learned potential PET-MAD, first guess at the structure, which DFT may not use (28 atoms): 17 s on 4 vCPUs (AMD EPYC).", "RPBE single point, 4 runs (28 atoms, 12 k-points): from 13 s (light settings) to 61 s (spin-polarised) on 4 vCPUs (AMD EPYC), summing to 2.6 min.", "RPBE relaxation, 5 runs (28 atoms): from 14 s (48 k-points, 2 steps) to 33 s (24 k-points, 12 steps) on 16 vCPUs, summing to 1.9 min.", "RPBE single point with band energies (28 atoms, 24 k-points, bands at 51 k-points): 39 s on 16 vCPUs (Intel Xeon).", "RPBE single point with band energies, 2 runs (28 atoms, 24 k-points): 25 s (bands at 4 k-points) and 27 s (bands at 6 k-points) on 4 vCPUs (AMD EPYC).", "Together these used 56 vCPU-minutes."]}}